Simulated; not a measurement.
{"subject": "A step of wet etching: the Si–N bond of Si(OSiH₃)(NH₂)₂–NHSiH₃, attacked in water by two HF, with 3 further water molecules", "context": "The cluster is a free molecule that stands for one site of silicon oxynitride, with no lattice to hold it. The etchant is met in concentrated HF. Clusters and etchants are crossed systematically, so this needn't be a workable etch, and one step's rate isn't a film's etch rate.", "cluster_smiles": "N[Si:1](N)(O[SiH3])[NH:2][SiH3]", "etchant_smiles": "[FH:3].F", "numbered_atoms": "1 is the centre, 2 leaves it, and 3 or an atom like it attacks. Protons on N, O, S and halogens are free to move, so the names are of the starting forms.", "total_charge": 0, "method": {"search": "A learned potential (OrbMol-v2), with a correction for the solvent that we fitted to DFT, searched at random for the complexes, intermediates and saddles, with protons passing directly or by way of the other molecules. It kept only paths on which the named etchant breaks the named bond, though a water may bind the centre too, and which leave the cluster's other bonds whole. So an attack by another of the molecules, on another bond or on a capping group may be faster. Most of that search ran on a quicker network that we taught to copy the potential, which then refined the lowest. All structures are closed shells, so no path by way of radicals, or of the solid's own electrons and holes, was searched.", "structures_and_vibrations": "B3LYP-D4 in PySCF, in a C-PCM continuum of water with SMD's radii (but at least 2 Å for metals), then converged the lowest candidates, followed each saddle downhill to both its ends by relaxations in short steps, and gave the vibrations, by differences of its forces. Its basis is def2-SVP on H to F, and def2-TZVP on heavier atoms without the main groups' f functions, with diffuse functions on N, chalcogens and halogens. Every structure, vibration and energy here is from DFT or beyond. ", "energies": "Final energies are single points by PySCF, in the def2-TZVPD basis with density fitting, in SMD's continuum of water at 25 °C, with SMD18's radii for Br and I and at least 2 Å for each metal. Elements past Kr have def2's scalar-relativistic core potentials, and there is no other relativity, no spin–orbit coupling and no counterpoise correction. The second continuum is C-PCM, with 1.2 times the van der Waals radii (1.32 Å for H, and at least 2.4 Å for metals) and no surface tensions. The values in a vacuum are on the same structures. There most ions with two or more negative charges don't bind their last electrons, which only the basis holds in. CCSD(T) is a composite estimate of its basis limit in a vacuum, with ωB97M-V's solvation energy added: Hartree–Fock in quadruple zeta, MP2's correlation extrapolated from triple and quadruple zeta (both by PySCF), and Psi4's DLPNO-CCSD(T) less its local MP2 in triple zeta, with its normal cut-offs, but for a tight one on pairs and looser ones on triples. The bases are jun-cc-pV(n+d)Z for H, B to F and Al to Cl, cc-pwCVnZ for the d block, and aug-cc-pwCVnZ less its highest diffuse shell for the heavier p block, with core potentials from Cu on. The d block's outer cores and the heavier p block's d shells are correlated, and other cores are frozen. On 14 small reactions of ours, the local approximation was 0.014 eV (0.6% of their mean size) from canonical CCSD(T) on average, and at most 0.04 eV (3%), and bound every complex a little too weakly.", "charges_and_bond_orders": "Charges, Wiberg's bond orders (both in intrinsic atomic orbitals) and frontier levels are ωB97M-V's in SMD. Atoms are numbered by their lines in that point's own structure, and angles are in degrees.", "free_energies": "A free energy adds to each method's energy the zero-point and thermal terms of a rigid rotor and harmonic oscillator, with Grimme's free-rotor entropy for soft modes, at 1 mol/L. Each state is the lowest arrangement that was found for it, with no symmetry number or entropy of conformers, so values are for one bond. Changes of conformer and of hydrogen bonds, the moves of protons away from an intermediate's centre or within the reactants' and products' complexes, and a metal's uptake of water are all taken to be fast.", "barriers_and_rates": "The barrier is the largest rise in free energy along the path, from the separate reactants, their complex, or any intermediate that is reached before that rise's top. B3LYP-D4, with estimated thermal terms, judges which minima off the path are so reached. But where such a minimum seemed deep enough to raise the barrier, and its way in lay within about 30 kJ/mol of that top, ωB97M-V at 25 °C settles it for all methods. Every method's barrier is along the path that is lowest by ωB97M-V, which needn't be its own lowest. Rates are Eyring's, with no tunnelling or recrossing. The continuum is that of pure water at 25 °C at every temperature, which is a rough stand-in for a hot or concentrated bath, and its own entropy is counted in the energy. Bringing molecules together costs a gas's entropy here, so a barrier from the separate reactants probably grows too fast with temperature, by roughly 15 kJ/mol in 100 K, and these rates give no reliable activation energy."}, "known_errors": "These calculations missed their check against measurements, in every method. On 31 measured rates of molecules in water, ωB97M-V's barriers are 13 kJ/mol (17%) off on average, which is over a hundredfold in rate. It orders 49 of 53 clearly different pairs of molecules' rates rightly, but its differences are about as far off as the measured ones are large. Against 19 etch rates of Si, Ge and their compounds, each taken as one site's barrier, it's 27 kJ/mol (30%) off, and orders only 16 of 21 clear pairs rightly, so it doesn't predict selectivities. Its 22 activation energies are 30 kJ/mol (51%) too low on average. No molecule tested an oxidation, fluoride's attack on Si, or any bond of Si or Ge but Si–O, and nothing tested HfO₂, ZrO₂, a low-k film or any III–V compound but AlN. For Si–N bonds, ωB97M-V's barriers are 38 kJ/mol (40%) too low on average against six etch rates of silicon nitride, and they wrongly make it faster than silica in dilute HF. In our own tests, three new searches in place of the one, with an earlier and less thorough way of following them up, moved 102 barriers by 4 kJ/mol (6%) on average, 13 of them by over 10, and by at most 26. Converging and vibrating the structures again in a triple-zeta basis on every atom moved 21 smaller cases' barriers by 1.2 kJ/mol (1.4%) on average, and by at most 4. The forces leave out the grid's response. Adding it, on a finer grid, moved 34 structures' free energies by 0.3 kJ/mol on average (0.4% of a typical barrier), and by at most 3.", "separate_reactants": {"about": "The zero of every level is the cluster alone at 1 mol/L, and the etchant together with its waters at 1 mol/L, each in the continuum. That leaves out the coming together of HF and HF from a dilute bath, whose free energy is +4 kJ/mol by ωB97M-V at 1 mol/L, from three waters round each.", "cluster": {"centre": "Si2", "centre's_charge": 1.8, "centre's_neighbours": [{"atoms": "Si2–N4", "group": "NH(Si), which leaves", "length_ang": 1.722, "bond_order": 0.75, "charge": -1.2, "hydrogen_bonds_accepted": 0}, {"atoms": "Si2–N1", "group": "NH₂", "length_ang": 1.71, "bond_order": 0.82, "charge": -1.06, "hydrogen_bonds_accepted": 0, "angle_from_the_leaving_atom": 120}, {"atoms": "Si2–N3", "group": "NH₂", "length_ang": 1.702, "bond_order": 0.84, "charge": -1.05, "hydrogen_bonds_accepted": 0, "angle_from_the_leaving_atom": 108}, {"atoms": "Si2–O6", "group": "O(Si)", "length_ang": 1.654, "bond_order": 0.67, "charge": -1.02, "hydrogen_bonds_accepted": 0, "angle_from_the_leaving_atom": 101}], "highest_filled_eV": -9.398, "lowest_empty_eV": 0.854}, "etchant_with_its_waters": {"molecules": "2 HF + 3 H₂O", "highest_filled_eV": -11.835}}, "mechanism": "associative: the centre takes a new group, and the bond breaks afterwards", "lowest_path_found": [{"point": "the reactants' complex", "molecules": "Si₃H₁₂N₃O⁺ + HF₂⁻ + 3 H₂O", "free_energy_at_25_C_kJ_per_mol": {"ωB97M-V": -3.2, "PBE0-D3(BJ)": -7.9, "r²SCAN-D4": -9.8, "LC-ωPBE-D3(BJ)": -4.1, "ωB97M-V in C-PCM": 4.3}, "energy_without_thermal_terms_by_ωB97M-V_kJ_per_mol": -75.6, "centre": "Si2", "centre's_charge": 1.84, "centre's_neighbours": [{"atoms": "Si2–N6", "group": "NH(Si), which leaves", "length_ang": 1.686, "bond_order": 0.84, "charge": -1.2, "hydrogen_bonds_accepted": 0}, {"atoms": "Si2–N1", "group": "NH₂", "length_ang": 1.702, "bond_order": 0.84, "charge": -1.02, "hydrogen_bonds_accepted": 1, "angle_from_the_leaving_atom": 113}, {"atoms": "Si2–N3", "group": "NH₃", "length_ang": 1.821, "bond_order": 0.57, "charge": -0.81, "hydrogen_bonds_accepted": 0, "angle_from_the_leaving_atom": 110}, {"atoms": "Si2–O4", "group": "O(Si)", "length_ang": 1.618, "bond_order": 0.75, "charge": -1.0, "hydrogen_bonds_accepted": 0, "angle_from_the_leaving_atom": 107}]}, {"point": "saddle 1", "what": "Between the two ends of its descents, Si2–F8 forms.", "unstable_mode_per_cm": "93i", "that_mode_mostly_changes": ["Si2–F8"], "free_energy_at_25_C_kJ_per_mol": {"ωB97M-V": 5.5, "PBE0-D3(BJ)": 9.5, "r²SCAN-D4": 6.6, "LC-ωPBE-D3(BJ)": 4.7, "ωB97M-V in C-PCM": 12.1}, "energy_without_thermal_terms_by_ωB97M-V_kJ_per_mol": -64.0, "centre": "Si2", "centre's_charge": 1.81, "centre's_neighbours": [{"atoms": "Si2–N6", "group": "NH(Si), which leaves", "length_ang": 1.7, "bond_order": 0.81, "charge": -1.18, "hydrogen_bonds_accepted": 0}, {"atoms": "Si2–N1", "group": "NH₂", "length_ang": 1.69, "bond_order": 0.87, "charge": -1.03, "hydrogen_bonds_accepted": 0, "angle_from_the_leaving_atom": 127}, {"atoms": "Si2–N3", "group": "NH₃", "length_ang": 1.839, "bond_order": 0.54, "charge": -0.79, "hydrogen_bonds_accepted": 0, "angle_from_the_leaving_atom": 110}, {"atoms": "Si2–O4", "group": "O(Si)", "length_ang": 1.646, "bond_order": 0.68, "charge": -1.01, "hydrogen_bonds_accepted": 0, "angle_from_the_leaving_atom": 101}, {"atoms": "Si2–F8", "group": "F", "length_ang": 2.409, "bond_order": 0.14, "charge": -0.63, "hydrogen_bonds_accepted": 2, "angle_from_the_leaving_atom": 80}]}, {"point": "intermediate 1", "what": "an adduct", "molecules": "Si₃H₁₂N₃OF + HF + 3 H₂O", "free_energy_at_25_C_kJ_per_mol": {"ωB97M-V": -43.2, "PBE0-D3(BJ)": -40.7, "r²SCAN-D4": -47.6, "LC-ωPBE-D3(BJ)": -41.6, "ωB97M-V in C-PCM": -37.2}, "energy_without_thermal_terms_by_ωB97M-V_kJ_per_mol": -121.6, "centre": "Si2", "centre's_charge": 1.81, "centre's_neighbours": [{"atoms": "Si2–N6", "group": "NH(Si), which leaves", "length_ang": 1.726, "bond_order": 0.77, "charge": -1.19, "hydrogen_bonds_accepted": 0}, {"atoms": "Si2–N1", "group": "NH₂", "length_ang": 1.757, "bond_order": 0.72, "charge": -0.99, "hydrogen_bonds_accepted": 1, "angle_from_the_leaving_atom": 121}, {"atoms": "Si2–N3", "group": "NH₃", "length_ang": 1.978, "bond_order": 0.43, "charge": -0.77, "hydrogen_bonds_accepted": 0, "angle_from_the_leaving_atom": 90}, {"atoms": "Si2–O4", "group": "O(Si)", "length_ang": 1.674, "bond_order": 0.67, "charge": -1.02, "hydrogen_bonds_accepted": 0, "angle_from_the_leaving_atom": 120}, {"atoms": "Si2–F8", "group": "F", "length_ang": 1.733, "bond_order": 0.46, "charge": -0.63, "hydrogen_bonds_accepted": 0, "angle_from_the_leaving_atom": 91}]}, {"point": "saddle 2", "what": "Between the two ends of its descents, H13 moves from O12 to N1 and H31 moves from F9 to O12.", "unstable_mode_per_cm": "644i", "that_mode_mostly_changes": ["N1–H13", "O12–H13", "F9–H31"], "free_energy_at_25_C_kJ_per_mol": {"ωB97M-V": -37.5, "PBE0-D3(BJ)": -40.9, "r²SCAN-D4": -50.5, "LC-ωPBE-D3(BJ)": -41.0, "ωB97M-V in C-PCM": -30.5}, "energy_without_thermal_terms_by_ωB97M-V_kJ_per_mol": -110.7, "centre": "Si2", "centre's_charge": 1.82, "centre's_neighbours": [{"atoms": "Si2–N6", "group": "NH(Si), which leaves", "length_ang": 1.72, "bond_order": 0.79, "charge": -1.18, "hydrogen_bonds_accepted": 0}, {"atoms": "Si2–N1", "group": "NH₂", "length_ang": 1.786, "bond_order": 0.66, "charge": -0.93, "hydrogen_bonds_accepted": 1, "angle_from_the_leaving_atom": 120}, {"atoms": "Si2–N3", "group": "NH₃", "length_ang": 1.968, "bond_order": 0.44, "charge": -0.77, "hydrogen_bonds_accepted": 0, "angle_from_the_leaving_atom": 91}, {"atoms": "Si2–O4", "group": "O(Si)", "length_ang": 1.666, "bond_order": 0.69, "charge": -1.02, "hydrogen_bonds_accepted": 0, "angle_from_the_leaving_atom": 122}, {"atoms": "Si2–F8", "group": "F", "length_ang": 1.728, "bond_order": 0.47, "charge": -0.63, "hydrogen_bonds_accepted": 0, "angle_from_the_leaving_atom": 91}], "other_changing_bonds": [{"atoms": "N1–H13", "length_ang": 1.405, "bond_order": 0.33}, {"atoms": "F9–H31", "length_ang": 1.24, "bond_order": 0.32}, {"atoms": "O12–H13", "length_ang": 1.134, "bond_order": 0.51}, {"atoms": "O12–H31", "length_ang": 1.122, "bond_order": 0.51}]}, {"point": "intermediate 2", "what": "an adduct", "molecules": "Si₃H₁₃N₃OF⁺ + F⁻ + 3 H₂O", "free_energy_at_25_C_kJ_per_mol": {"ωB97M-V": -62.9, "PBE0-D3(BJ)": -59.3, "r²SCAN-D4": -67.3, "LC-ωPBE-D3(BJ)": -62.3, "ωB97M-V in C-PCM": -57.3}, "energy_without_thermal_terms_by_ωB97M-V_kJ_per_mol": -150.9, "centre": "Si2", "centre's_charge": 1.83, "centre's_neighbours": [{"atoms": "Si2–N6", "group": "NH(Si), which leaves", "length_ang": 1.712, "bond_order": 0.82, "charge": -1.17, "hydrogen_bonds_accepted": 0}, {"atoms": "Si2–N1", "group": "NH₃", "length_ang": 1.844, "bond_order": 0.56, "charge": -0.81, "hydrogen_bonds_accepted": 0, "angle_from_the_leaving_atom": 121}, {"atoms": "Si2–N3", "group": "NH₃", "length_ang": 1.948, "bond_order": 0.46, "charge": -0.78, "hydrogen_bonds_accepted": 0, "angle_from_the_leaving_atom": 91}, {"atoms": "Si2–O4", "group": "O(Si)", "length_ang": 1.655, "bond_order": 0.7, "charge": -1.01, "hydrogen_bonds_accepted": 0, "angle_from_the_leaving_atom": 127}, {"atoms": "Si2–F9", "group": "F", "length_ang": 1.716, "bond_order": 0.48, "charge": -0.62, "hydrogen_bonds_accepted": 0, "angle_from_the_leaving_atom": 91}]}, {"point": "saddle 3", "what": "Between the two ends of its descents, Si2–O11 forms.", "unstable_mode_per_cm": "56i", "that_mode_mostly_changes": ["Si2–O11"], "free_energy_at_25_C_kJ_per_mol": {"ωB97M-V": -38.9, "PBE0-D3(BJ)": -34.0, "r²SCAN-D4": -41.9, "LC-ωPBE-D3(BJ)": -40.7, "ωB97M-V in C-PCM": -30.7}, "energy_without_thermal_terms_by_ωB97M-V_kJ_per_mol": -126.6, "centre": "Si2", "centre's_charge": 1.86, "centre's_neighbours": [{"atoms": "Si2–N6", "group": "NH(Si), which leaves", "length_ang": 1.711, "bond_order": 0.77, "charge": -1.2, "hydrogen_bonds_accepted": 0}, {"atoms": "Si2–N1", "group": "NH₃", "length_ang": 1.884, "bond_order": 0.53, "charge": -0.78, "hydrogen_bonds_accepted": 0, "angle_from_the_leaving_atom": 107}, {"atoms": "Si2–N3", "group": "NH₃", "length_ang": 1.923, "bond_order": 0.48, "charge": -0.76, "hydrogen_bonds_accepted": 0, "angle_from_the_leaving_atom": 105}, {"atoms": "Si2–O4", "group": "O(Si)", "length_ang": 1.672, "bond_order": 0.64, "charge": -1.02, "hydrogen_bonds_accepted": 0, "angle_from_the_leaving_atom": 102}, {"atoms": "Si2–F9", "group": "F", "length_ang": 1.678, "bond_order": 0.55, "charge": -0.62, "hydrogen_bonds_accepted": 0, "angle_from_the_leaving_atom": 103}, {"atoms": "Si2–O11", "group": "OH₂", "length_ang": 3.15, "bond_order": 0.04, "charge": -0.83, "hydrogen_bonds_accepted": 1, "angle_from_the_leaving_atom": 170}]}, {"point": "intermediate 3", "what": "an adduct", "molecules": "Si₃H₁₅N₃O₂F⁺ + F⁻ + 2 H₂O", "free_energy_at_25_C_kJ_per_mol": {"ωB97M-V": -60.2, "PBE0-D3(BJ)": -52.9, "r²SCAN-D4": -65.7, "LC-ωPBE-D3(BJ)": -61.8, "ωB97M-V in C-PCM": -56.9}, "energy_without_thermal_terms_by_ωB97M-V_kJ_per_mol": -155.6, "centre": "Si2", "centre's_charge": 1.8, "centre's_neighbours": [{"atoms": "Si2–N6", "group": "NH(Si), which leaves", "length_ang": 1.771, "bond_order": 0.67, "charge": -1.2, "hydrogen_bonds_accepted": 0}, {"atoms": "Si2–N1", "group": "NH₃", "length_ang": 1.947, "bond_order": 0.46, "charge": -0.76, "hydrogen_bonds_accepted": 0, "angle_from_the_leaving_atom": 95}, {"atoms": "Si2–N3", "group": "NH₃", "length_ang": 1.961, "bond_order": 0.44, "charge": -0.75, "hydrogen_bonds_accepted": 0, "angle_from_the_leaving_atom": 93}, {"atoms": "Si2–O4", "group": "O(Si)", "length_ang": 1.711, "bond_order": 0.58, "charge": -1.03, "hydrogen_bonds_accepted": 0, "angle_from_the_leaving_atom": 92}, {"atoms": "Si2–F9", "group": "F", "length_ang": 1.703, "bond_order": 0.5, "charge": -0.65, "hydrogen_bonds_accepted": 0, "angle_from_the_leaving_atom": 93}, {"atoms": "Si2–O11", "group": "OH₂", "length_ang": 1.901, "bond_order": 0.42, "charge": -0.72, "hydrogen_bonds_accepted": 0, "angle_from_the_leaving_atom": 178}]}, {"point": "saddle 4", "what": "Between the two ends of its descents, H16 moves from O10 to F8 and H27 moves from O11 to O10.", "unstable_mode_per_cm": "574i", "that_mode_mostly_changes": ["O10–H27", "O11–H27", "F8–H16"], "free_energy_at_25_C_kJ_per_mol": {"ωB97M-V": -45.7, "PBE0-D3(BJ)": -42.8, "r²SCAN-D4": -56.8, "LC-ωPBE-D3(BJ)": -51.8, "ωB97M-V in C-PCM": -38.7}, "energy_without_thermal_terms_by_ωB97M-V_kJ_per_mol": -118.3, "centre": "Si2", "centre's_charge": 1.79, "centre's_neighbours": [{"atoms": "Si2–N6", "group": "NH(Si), which leaves", "length_ang": 1.783, "bond_order": 0.66, "charge": -1.19, "hydrogen_bonds_accepted": 0}, {"atoms": "Si2–N1", "group": "NH₃", "length_ang": 1.971, "bond_order": 0.43, "charge": -0.75, "hydrogen_bonds_accepted": 0, "angle_from_the_leaving_atom": 91}, {"atoms": "Si2–N3", "group": "NH₃", "length_ang": 1.952, "bond_order": 0.46, "charge": -0.76, "hydrogen_bonds_accepted": 0, "angle_from_the_leaving_atom": 92}, {"atoms": "Si2–O4", "group": "O(Si)", "length_ang": 1.74, "bond_order": 0.58, "charge": -1.03, "hydrogen_bonds_accepted": 0, "angle_from_the_leaving_atom": 178}, {"atoms": "Si2–F9", "group": "F", "length_ang": 1.715, "bond_order": 0.48, "charge": -0.62, "hydrogen_bonds_accepted": 0, "angle_from_the_leaving_atom": 90}, {"atoms": "Si2–O11", "group": "OH₂", "length_ang": 1.821, "bond_order": 0.47, "charge": -0.75, "hydrogen_bonds_accepted": 0, "angle_from_the_leaving_atom": 91}], "other_changing_bonds": [{"atoms": "F8–H16", "length_ang": 1.256, "bond_order": 0.31}, {"atoms": "O10–H16", "length_ang": 1.113, "bond_order": 0.53}, {"atoms": "O10–H27", "length_ang": 1.266, "bond_order": 0.37}, {"atoms": "O11–H27", "length_ang": 1.153, "bond_order": 0.47}]}, {"point": "intermediate 4", "what": "an adduct", "molecules": "Si₃H₁₄N₃O₂F + HF + 2 H₂O", "free_energy_at_25_C_kJ_per_mol": {"ωB97M-V": -73.7, "PBE0-D3(BJ)": -65.0, "r²SCAN-D4": -75.6, "LC-ωPBE-D3(BJ)": -76.0, "ωB97M-V in C-PCM": -66.2}, "energy_without_thermal_terms_by_ωB97M-V_kJ_per_mol": -153.0, "centre": "Si2", "centre's_charge": 1.79, "centre's_neighbours": [{"atoms": "Si2–N6", "group": "NH(Si), which leaves", "length_ang": 1.773, "bond_order": 0.66, "charge": -1.2, "hydrogen_bonds_accepted": 0}, {"atoms": "Si2–N1", "group": "NH₃", "length_ang": 1.969, "bond_order": 0.44, "charge": -0.74, "hydrogen_bonds_accepted": 0, "angle_from_the_leaving_atom": 93}, {"atoms": "Si2–N3", "group": "NH₃", "length_ang": 1.953, "bond_order": 0.45, "charge": -0.75, "hydrogen_bonds_accepted": 0, "angle_from_the_leaving_atom": 94}, {"atoms": "Si2–O4", "group": "O(Si)", "length_ang": 1.725, "bond_order": 0.57, "charge": -1.02, "hydrogen_bonds_accepted": 0, "angle_from_the_leaving_atom": 91}, {"atoms": "Si2–F9", "group": "F", "length_ang": 1.755, "bond_order": 0.46, "charge": -0.61, "hydrogen_bonds_accepted": 1, "angle_from_the_leaving_atom": 178}, {"atoms": "Si2–O11", "group": "OH", "length_ang": 1.798, "bond_order": 0.51, "charge": -0.8, "hydrogen_bonds_accepted": 1, "angle_from_the_leaving_atom": 91}]}, {"point": "saddle 5", "what": "Between the two ends of its descents, H25 moves from F8 to O12 and H31 moves from O12 to N6.", "unstable_mode_per_cm": "1012i", "that_mode_mostly_changes": ["N6–H31", "O12–H31", "F8–H25", "O12–H25"], "free_energy_at_25_C_kJ_per_mol": {"ωB97M-V": -48.6, "PBE0-D3(BJ)": -49.6, "r²SCAN-D4": -63.0, "LC-ωPBE-D3(BJ)": -57.2, "ωB97M-V in C-PCM": -40.6}, "energy_without_thermal_terms_by_ωB97M-V_kJ_per_mol": -131.4, "centre": "Si2", "centre's_charge": 1.8, "centre's_neighbours": [{"atoms": "Si2–N6", "group": "NH(Si), which leaves", "length_ang": 1.88, "bond_order": 0.56, "charge": -1.07, "hydrogen_bonds_accepted": 1}, {"atoms": "Si2–N1", "group": "NH₃", "length_ang": 1.944, "bond_order": 0.46, "charge": -0.75, "hydrogen_bonds_accepted": 0, "angle_from_the_leaving_atom": 90}, {"atoms": "Si2–N3", "group": "NH₃", "length_ang": 1.981, "bond_order": 0.43, "charge": -0.75, "hydrogen_bonds_accepted": 0, "angle_from_the_leaving_atom": 89}, {"atoms": "Si2–O4", "group": "O(Si)", "length_ang": 1.721, "bond_order": 0.56, "charge": -1.03, "hydrogen_bonds_accepted": 0, "angle_from_the_leaving_atom": 90}, {"atoms": "Si2–F9", "group": "F", "length_ang": 1.714, "bond_order": 0.49, "charge": -0.65, "hydrogen_bonds_accepted": 0, "angle_from_the_leaving_atom": 88}, {"atoms": "Si2–O11", "group": "OH", "length_ang": 1.756, "bond_order": 0.58, "charge": -0.89, "hydrogen_bonds_accepted": 1, "angle_from_the_leaving_atom": 178}], "other_changing_bonds": [{"atoms": "N6–H31", "length_ang": 1.374, "bond_order": 0.36}, {"atoms": "F8–H25", "length_ang": 1.158, "bond_order": 0.39}, {"atoms": "O12–H25", "length_ang": 1.19, "bond_order": 0.45}, {"atoms": "O12–H31", "length_ang": 1.162, "bond_order": 0.48}]}, {"point": "intermediate 5", "what": "an adduct", "molecules": "Si₃H₁₅N₃O₂F⁺ + F⁻ + 2 H₂O", "free_energy_at_25_C_kJ_per_mol": {"ωB97M-V": -86.2, "PBE0-D3(BJ)": -78.7, "r²SCAN-D4": -88.8, "LC-ωPBE-D3(BJ)": -91.0, "ωB97M-V in C-PCM": -74.3}, "energy_without_thermal_terms_by_ωB97M-V_kJ_per_mol": -186.0, "centre": "Si2", "centre's_charge": 1.81, "centre's_neighbours": [{"atoms": "Si2–N6", "group": "NH₂(Si), which leaves", "length_ang": 1.968, "bond_order": 0.46, "charge": -0.94, "hydrogen_bonds_accepted": 0}, {"atoms": "Si2–N1", "group": "NH₃", "length_ang": 1.931, "bond_order": 0.48, "charge": -0.77, "hydrogen_bonds_accepted": 0, "angle_from_the_leaving_atom": 89}, {"atoms": "Si2–N3", "group": "NH₃", "length_ang": 1.963, "bond_order": 0.45, "charge": -0.75, "hydrogen_bonds_accepted": 0, "angle_from_the_leaving_atom": 87}, {"atoms": "Si2–O4", "group": "O(Si)", "length_ang": 1.709, "bond_order": 0.57, "charge": -1.03, "hydrogen_bonds_accepted": 0, "angle_from_the_leaving_atom": 87}, {"atoms": "Si2–F9", "group": "F", "length_ang": 1.719, "bond_order": 0.48, "charge": -0.62, "hydrogen_bonds_accepted": 1, "angle_from_the_leaving_atom": 87}, {"atoms": "Si2–O11", "group": "OH", "length_ang": 1.717, "bond_order": 0.63, "charge": -0.94, "hydrogen_bonds_accepted": 0, "angle_from_the_leaving_atom": 179}]}, {"point": "saddle 6", "what": "Between the two ends of its descents, Si2–N6 breaks.", "unstable_mode_per_cm": "62i", "that_mode_mostly_changes": ["Si2–N6"], "free_energy_at_25_C_kJ_per_mol": {"ωB97M-V": -69.7, "PBE0-D3(BJ)": -60.1, "r²SCAN-D4": -74.4, "LC-ωPBE-D3(BJ)": -65.7, "ωB97M-V in C-PCM": -63.6}, "energy_without_thermal_terms_by_ωB97M-V_kJ_per_mol": -158.8, "centre": "Si2", "centre's_charge": 1.87, "centre's_neighbours": [{"atoms": "Si2–N6", "group": "NH₂(Si), which leaves", "length_ang": 2.849, "bond_order": 0.09, "charge": -1.01, "hydrogen_bonds_accepted": 0}, {"atoms": "Si2–N1", "group": "NH₃", "length_ang": 1.926, "bond_order": 0.47, "charge": -0.75, "hydrogen_bonds_accepted": 0, "angle_from_the_leaving_atom": 83}, {"atoms": "Si2–N3", "group": "NH₃", "length_ang": 1.91, "bond_order": 0.5, "charge": -0.77, "hydrogen_bonds_accepted": 0, "angle_from_the_leaving_atom": 85}, {"atoms": "Si2–O4", "group": "O(Si)", "length_ang": 1.66, "bond_order": 0.67, "charge": -1.03, "hydrogen_bonds_accepted": 0, "angle_from_the_leaving_atom": 173}, {"atoms": "Si2–F9", "group": "F", "length_ang": 1.666, "bond_order": 0.55, "charge": -0.61, "hydrogen_bonds_accepted": 0, "angle_from_the_leaving_atom": 72}, {"atoms": "Si2–O11", "group": "OH", "length_ang": 1.652, "bond_order": 0.75, "charge": -0.94, "hydrogen_bonds_accepted": 0, "angle_from_the_leaving_atom": 79}]}, {"point": "the products' complex", "molecules": "Si₂H₁₀N₂O₂F₂ + SiH₅N + 2 H₂O", "free_energy_at_25_C_kJ_per_mol": {"ωB97M-V": -139.3, "PBE0-D3(BJ)": -124.7, "r²SCAN-D4": -141.2, "LC-ωPBE-D3(BJ)": -133.9, "ωB97M-V in C-PCM": -128.2}, "energy_without_thermal_terms_by_ωB97M-V_kJ_per_mol": -230.9, "centre": "Si2", "centre's_charge": 1.87, "centre's_neighbours": [{"atoms": "Si2–N6", "group": "NH₂(Si), which leaves", "length_ang": 4.155, "bond_order": 0, "charge": -1.02, "hydrogen_bonds_accepted": 1}, {"atoms": "Si2–N1", "group": "NH₃", "length_ang": 1.949, "bond_order": 0.45, "charge": -0.75, "hydrogen_bonds_accepted": 0}, {"atoms": "Si2–N3", "group": "NH₃", "length_ang": 1.926, "bond_order": 0.47, "charge": -0.75, "hydrogen_bonds_accepted": 0}, {"atoms": "Si2–O4", "group": "O(Si)", "length_ang": 1.727, "bond_order": 0.57, "charge": -1.04, "hydrogen_bonds_accepted": 0}, {"atoms": "Si2–F8", "group": "F", "length_ang": 1.718, "bond_order": 0.49, "charge": -0.64, "hydrogen_bonds_accepted": 0}, {"atoms": "Si2–F9", "group": "F", "length_ang": 1.72, "bond_order": 0.48, "charge": -0.62, "hydrogen_bonds_accepted": 1}, {"atoms": "Si2–O12", "group": "OH", "length_ang": 1.74, "bond_order": 0.57, "charge": -0.9, "hydrogen_bonds_accepted": 1}]}], "another_path": {"mechanism": "associative: the centre takes a new group, and the bond breaks afterwards", "points": ["the reactants' complex", "saddle 1", "intermediate 1", "saddle 2", "intermediate 2", {"point": "saddle 7", "what": "Between the two ends of its descents, Si2–F9 forms.", "unstable_mode_per_cm": "73i", "that_mode_mostly_changes": ["Si2–F9"], "free_energy_at_25_C_kJ_per_mol": {"ωB97M-V": -33.0, "PBE0-D3(BJ)": -25.9, "r²SCAN-D4": -36.9, "LC-ωPBE-D3(BJ)": -32.8, "ωB97M-V in C-PCM": -21.6}, "energy_without_thermal_terms_by_ωB97M-V_kJ_per_mol": -120.8, "centre": "Si2", "centre's_charge": 1.84, "centre's_neighbours": [{"atoms": "Si2–N6", "group": "NH(Si), which leaves", "length_ang": 1.744, "bond_order": 0.72, "charge": -1.18, "hydrogen_bonds_accepted": 1}, {"atoms": "Si2–N1", "group": "NH₃", "length_ang": 1.929, "bond_order": 0.48, "charge": -0.76, "hydrogen_bonds_accepted": 0, "angle_from_the_leaving_atom": 96}, {"atoms": "Si2–N3", "group": "NH₃", "length_ang": 1.927, "bond_order": 0.49, "charge": -0.76, "hydrogen_bonds_accepted": 0, "angle_from_the_leaving_atom": 96}, {"atoms": "Si2–O4", "group": "O(Si)", "length_ang": 1.65, "bond_order": 0.69, "charge": -1.01, "hydrogen_bonds_accepted": 0, "angle_from_the_leaving_atom": 109}, {"atoms": "Si2–F8", "group": "F", "length_ang": 1.649, "bond_order": 0.58, "charge": -0.6, "hydrogen_bonds_accepted": 0, "angle_from_the_leaving_atom": 108}, {"atoms": "Si2–F9", "group": "F", "length_ang": 2.86, "bond_order": 0.06, "charge": -0.69, "hydrogen_bonds_accepted": 2, "angle_from_the_leaving_atom": 179}]}, {"point": "intermediate 6", "what": "an adduct", "molecules": "Si₃H₁₃N₃OF₂ + 3 H₂O", "free_energy_at_25_C_kJ_per_mol": {"ωB97M-V": -101.7, "PBE0-D3(BJ)": -90.5, "r²SCAN-D4": -102.3, "LC-ωPBE-D3(BJ)": -98.7, "ωB97M-V in C-PCM": -94.1}, "energy_without_thermal_terms_by_ωB97M-V_kJ_per_mol": -193.9, "centre": "Si2", "centre's_charge": 1.83, "centre's_neighbours": [{"atoms": "Si2–N6", "group": "NH(Si), which leaves", "length_ang": 1.806, "bond_order": 0.63, "charge": -1.17, "hydrogen_bonds_accepted": 1}, {"atoms": "Si2–N1", "group": "NH₃", "length_ang": 1.947, "bond_order": 0.46, "charge": -0.75, "hydrogen_bonds_accepted": 0, "angle_from_the_leaving_atom": 95}, {"atoms": "Si2–N3", "group": "NH₃", "length_ang": 1.966, "bond_order": 0.44, "charge": -0.75, "hydrogen_bonds_accepted": 0, "angle_from_the_leaving_atom": 92}, {"atoms": "Si2–O4", "group": "O(Si)", "length_ang": 1.725, "bond_order": 0.57, "charge": -1.03, "hydrogen_bonds_accepted": 0, "angle_from_the_leaving_atom": 90}, {"atoms": "Si2–F8", "group": "F", "length_ang": 1.723, "bond_order": 0.49, "charge": -0.64, "hydrogen_bonds_accepted": 0, "angle_from_the_leaving_atom": 178}, {"atoms": "Si2–F9", "group": "F", "length_ang": 1.733, "bond_order": 0.47, "charge": -0.62, "hydrogen_bonds_accepted": 1, "angle_from_the_leaving_atom": 91}]}, {"point": "saddle 8", "what": "Between the two ends of its descents, H26 moves from N1 to O11 and H27 moves from O11 to N6.", "unstable_mode_per_cm": "974i", "that_mode_mostly_changes": ["O11–H26", "N1–H26"], "free_energy_at_25_C_kJ_per_mol": {"ωB97M-V": -56.0, "PBE0-D3(BJ)": -51.4, "r²SCAN-D4": -65.9, "LC-ωPBE-D3(BJ)": -57.8, "ωB97M-V in C-PCM": -44.1}, "energy_without_thermal_terms_by_ωB97M-V_kJ_per_mol": -139.8, "centre": "Si2", "centre's_charge": 1.84, "centre's_neighbours": [{"atoms": "Si2–N6", "group": "NH₂(Si), which leaves", "length_ang": 1.952, "bond_order": 0.46, "charge": -0.95, "hydrogen_bonds_accepted": 0}, {"atoms": "Si2–N1", "group": "NH₃", "length_ang": 1.856, "bond_order": 0.57, "charge": -0.86, "hydrogen_bonds_accepted": 0, "angle_from_the_leaving_atom": 91}, {"atoms": "Si2–N3", "group": "NH₃", "length_ang": 1.958, "bond_order": 0.46, "charge": -0.75, "hydrogen_bonds_accepted": 0, "angle_from_the_leaving_atom": 88}, {"atoms": "Si2–O4", "group": "O(Si)", "length_ang": 1.721, "bond_order": 0.57, "charge": -1.03, "hydrogen_bonds_accepted": 0, "angle_from_the_leaving_atom": 88}, {"atoms": "Si2–F8", "group": "F", "length_ang": 1.701, "bond_order": 0.51, "charge": -0.63, "hydrogen_bonds_accepted": 0, "angle_from_the_leaving_atom": 176}, {"atoms": "Si2–F9", "group": "F", "length_ang": 1.725, "bond_order": 0.47, "charge": -0.62, "hydrogen_bonds_accepted": 1, "angle_from_the_leaving_atom": 88}], "other_changing_bonds": [{"atoms": "N1–H26", "length_ang": 1.251, "bond_order": 0.48}, {"atoms": "O11–H26", "length_ang": 1.265, "bond_order": 0.39}]}, {"point": "intermediate 7", "what": "an adduct", "molecules": "Si₃H₁₃N₃OF₂ + 3 H₂O", "free_energy_at_25_C_kJ_per_mol": {"ωB97M-V": -66.3, "PBE0-D3(BJ)": -55.0, "r²SCAN-D4": -67.4, "LC-ωPBE-D3(BJ)": -62.7, "ωB97M-V in C-PCM": -57.2}, "energy_without_thermal_terms_by_ωB97M-V_kJ_per_mol": -160.2, "centre": "Si2", "centre's_charge": 1.83, "centre's_neighbours": [{"atoms": "Si2–N6", "group": "NH₂(Si), which leaves", "length_ang": 1.981, "bond_order": 0.43, "charge": -0.93, "hydrogen_bonds_accepted": 0}, {"atoms": "Si2–N1", "group": "NH₃", "length_ang": 1.99, "bond_order": 0.43, "charge": -0.75, "hydrogen_bonds_accepted": 0, "angle_from_the_leaving_atom": 85}, {"atoms": "Si2–N3", "group": "NH₂", "length_ang": 1.808, "bond_order": 0.65, "charge": -0.99, "hydrogen_bonds_accepted": 1, "angle_from_the_leaving_atom": 92}, {"atoms": "Si2–O4", "group": "O(Si)", "length_ang": 1.728, "bond_order": 0.56, "charge": -1.03, "hydrogen_bonds_accepted": 0, "angle_from_the_leaving_atom": 87}, {"atoms": "Si2–F8", "group": "F", "length_ang": 1.711, "bond_order": 0.5, "charge": -0.64, "hydrogen_bonds_accepted": 0, "angle_from_the_leaving_atom": 172}, {"atoms": "Si2–F9", "group": "F", "length_ang": 1.726, "bond_order": 0.48, "charge": -0.62, "hydrogen_bonds_accepted": 1, "angle_from_the_leaving_atom": 88}]}, {"point": "saddle 9", "what": "Between the two ends of its descents, Si2–N6 breaks.", "unstable_mode_per_cm": "84i", "that_mode_mostly_changes": ["Si2–N6"], "free_energy_at_25_C_kJ_per_mol": {"ωB97M-V": -50.6, "PBE0-D3(BJ)": -36.8, "r²SCAN-D4": -52.0, "LC-ωPBE-D3(BJ)": -39.8, "ωB97M-V in C-PCM": -42.4}, "energy_without_thermal_terms_by_ωB97M-V_kJ_per_mol": -133.5, "centre": "Si2", "centre's_charge": 1.89, "centre's_neighbours": [{"atoms": "Si2–N6", "group": "NH₂(Si), which leaves", "length_ang": 2.844, "bond_order": 0.09, "charge": -1.0, "hydrogen_bonds_accepted": 0}, {"atoms": "Si2–N1", "group": "NH₃", "length_ang": 1.935, "bond_order": 0.46, "charge": -0.77, "hydrogen_bonds_accepted": 0, "angle_from_the_leaving_atom": 87}, {"atoms": "Si2–N3", "group": "NH₂", "length_ang": 1.768, "bond_order": 0.71, "charge": -1.0, "hydrogen_bonds_accepted": 1, "angle_from_the_leaving_atom": 79}, {"atoms": "Si2–O4", "group": "O(Si)", "length_ang": 1.673, "bond_order": 0.65, "charge": -1.03, "hydrogen_bonds_accepted": 0, "angle_from_the_leaving_atom": 173}, {"atoms": "Si2–F8", "group": "F", "length_ang": 1.687, "bond_order": 0.53, "charge": -0.62, "hydrogen_bonds_accepted": 0, "angle_from_the_leaving_atom": 80}, {"atoms": "Si2–F9", "group": "F", "length_ang": 1.668, "bond_order": 0.56, "charge": -0.6, "hydrogen_bonds_accepted": 0, "angle_from_the_leaving_atom": 73}]}, "the products' complex"]}, "net_reaction": {"about": "That bond's reaction with the neutral reagent, between separate molecules in the continuum with no explicit water, each at 1 mol/L but for water, which is pure. Against eight measured equilibria, ωB97M-V's net reactions are 28 kJ/mol (109%) too favourable for the four in which HF replaces a borate's OH, and 6 (47%) off on average for the rest. Against the NBS tables (Wagman et al., J. Phys. Chem. Ref. Data 11, Suppl. 2, 1982), ωB97M-V in SMD hydrates a lone HF 14 kJ/mol (43%) too weakly, and a water 4 kJ/mol (16%) too strongly, which by itself makes the side with HF too high.", "smiles": "F + N[Si](N)(N[SiH3])O[SiH3] >> N[SiH3] + N[Si](N)(F)O[SiH3]", "free_energy_at_25_C_kJ_per_mol": {"ωB97M-V": -80.5, "PBE0-D3(BJ)": -75.7, "r²SCAN-D4": -84.8, "LC-ωPBE-D3(BJ)": -74.9, "CCSD(T)": -79.5, "ωB97M-V in C-PCM": -81.0}, "energy_without_thermal_terms_by_ωB97M-V_kJ_per_mol": -72.7}, "other_saddles_or_held_points": {"about": "These are the structures' own B3LYP-D4 energies, with no thermal terms, above the reactants' complex. None is on the paths above.", "list": [{"between": ["intermediate 5", "intermediate 3"], "is_a_saddle": true, "energy_kJ_per_mol": 6.1, "changing_bonds_ang": ["N–H 1.74", "O–H 1.15", "O–H 1.27"]}, {"between": ["the reactants' complex", "intermediate 2"], "is_a_saddle": true, "energy_kJ_per_mol": 33.6, "changing_bonds_ang": ["Si–F 2.65"]}]}, "starts_in_the_search": 9310, "doubts": ["Some of these results are doubtful; see the notes after them."], "series": ["Si–NHSiH₃, with NH₂ or OSiH₃ on the centre, in which what changes is the number of OSiH₃ groups on the centre", "Si(OSiH₃)(NH₂)₂–NHSiH₃ with each etchant"], "structures_ang": {"the separate cluster": ["N -0.035 -0.396 -2.389", "Si -0.227 -0.539 -0.695", "N -1.629 -1.474 -0.460", "N 1.040 -1.217 0.255", "Si 2.023 -0.392 1.412", "O -0.251 1.017 -0.133", "Si -1.161 2.187 0.565", "H -0.049 -1.234 -2.967", "H 0.623 0.284 -2.763", "H -2.465 -1.341 -1.025", "H -1.845 -1.887 0.443", "H 1.264 -2.199 0.098", "H 1.221 0.198 2.516", "H 2.969 -1.380 1.990", "H 2.813 0.718 0.814", "H -0.248 3.176 1.188", "H -2.047 1.609 1.606", "H -1.997 2.869 -0.455"], "the reactants' complex": ["N 1.781 -1.328 0.520", "Si 0.799 -0.409 -0.522", "N 0.897 1.271 0.174", "O 1.266 -0.211 -2.059", "Si 2.257 -0.417 -3.359", "N -0.803 -0.934 -0.549", "Si -1.852 -1.077 -1.929", "F -2.231 -0.975 2.047", "F -2.290 1.317 2.116", "O 0.310 -1.448 3.064", "O 0.333 1.362 2.942", "O -1.623 2.481 -0.215", "H 2.690 -0.955 0.799", "H 1.867 -2.328 0.329", "H 0.825 1.287 1.224", "H 1.756 1.774 -0.082", "H 3.292 -1.428 -3.040", "H 2.897 0.880 -3.680", "H 1.435 -0.873 -4.502", "H -1.256 -1.102 0.357", "H -1.373 -2.119 -2.871", "H -3.192 -1.453 -1.421", "H -1.950 0.197 -2.685", "H 0.080 1.847 -0.141", "H -2.280 0.123 2.078", "H -0.618 -1.409 2.752", "H 0.838 -1.484 2.235", "H -0.623 1.472 2.744", "H 0.412 0.402 3.143", "H -1.705 3.440 -0.107", "H -1.937 2.097 0.639"], "saddle 1": ["N 2.364 0.469 1.441", "Si 0.832 0.387 0.732", "N 0.858 1.154 -0.939", "O -0.055 1.521 1.530", "Si -0.341 3.020 2.115", "N -0.246 -0.928 0.762", "Si -1.825 -0.927 1.475", "F 2.034 -1.195 -0.631", "F 3.183 -2.972 0.402", "O -1.817 1.303 -1.808", "O 0.552 -2.120 -2.629", "O -2.052 -1.331 -2.482", "H 2.475 0.917 2.347", "H 3.113 -0.179 1.224", "H 1.394 0.585 -1.602", "H -0.119 1.258 -1.313", "H -1.700 3.042 2.705", "H 0.657 3.364 3.158", "H -0.261 4.017 1.017", "H 0.053 -1.790 0.311", "H -1.790 -0.693 2.942", "H -2.413 -2.266 1.223", "H -2.717 0.102 0.883", "H 1.282 2.089 -0.928", "H 2.691 -2.207 -0.036", "H -1.968 0.348 -2.026", "H -2.350 1.463 -1.014", "H 0.679 -3.079 -2.666", "H 1.119 -1.811 -1.879", "H -2.514 -1.875 -1.826", "H -1.119 -1.666 -2.488"], "intermediate 1": ["N -1.414 0.439 -1.349", "Si -0.907 -0.691 -0.103", "N -1.159 0.722 1.258", "O -2.076 -1.566 0.714", "Si -2.741 -3.054 0.508", "N 0.751 -0.844 0.353", "Si 1.930 -1.848 -0.404", "F -0.715 -1.927 -1.302", "F 1.931 2.993 -1.449", "O 1.985 1.015 2.552", "O 0.768 2.949 0.990", "O 0.762 1.327 -2.688", "H -0.046 0.992 -2.156", "H -1.940 1.269 -1.076", "H -0.571 1.559 1.115", "H 1.636 1.767 2.021", "H -3.463 -3.158 -0.785", "H -1.717 -4.126 0.578", "H -3.714 -3.255 1.610", "H 1.119 -0.258 1.106", "H 2.130 -1.536 -1.846", "H 3.222 -1.597 0.290", "H 1.642 -3.302 -0.302", "H -0.940 0.367 2.193", "H 1.201 3.042 0.113", "H -1.886 0.009 -2.145", "H 0.649 3.850 1.326", "H 2.943 1.030 2.405", "H -2.133 1.035 1.297", "H 1.327 0.551 -2.832", "H 1.429 2.248 -1.994"], "saddle 2": ["N -1.338 0.451 -1.361", "Si -0.856 -0.694 -0.078", "N -1.133 0.717 1.265", "O -2.066 -1.549 0.685", "Si -2.778 -3.012 0.443", "N 0.795 -0.834 0.384", "Si 1.991 -1.821 -0.375", "F -0.651 -1.913 -1.286", "F 1.820 2.947 -1.396", "O 2.019 1.035 2.561", "O 0.782 2.909 0.975", "O 0.671 1.311 -2.653", "H -0.211 0.922 -2.055", "H -1.862 1.280 -1.073", "H -0.540 1.555 1.132", "H 1.659 1.774 2.017", "H -3.463 -3.071 -0.873", "H -1.791 -4.116 0.529", "H -3.788 -3.186 1.515", "H 1.154 -0.249 1.143", "H 2.189 -1.495 -1.813", "H 3.275 -1.559 0.328", "H 1.714 -3.278 -0.282", "H -0.932 0.363 2.205", "H 1.190 2.975 0.066", "H -1.875 -0.001 -2.104", "H 0.661 3.819 1.283", "H 2.974 1.048 2.400", "H -2.108 1.031 1.287", "H 1.267 0.562 -2.816", "H 1.233 2.078 -2.057"], "intermediate 2": ["N 0.270 1.156 -0.491", "Si -0.319 0.227 0.989", "N 0.499 -1.360 0.211", "O 0.821 0.162 2.187", "Si 1.196 1.082 3.505", "N -1.856 -0.528 1.002", "Si -3.354 0.170 1.536", "F -0.701 0.323 -2.805", "F -1.000 1.681 1.595", "O 2.826 -0.026 -1.144", "O -1.136 -2.125 -2.097", "O 1.703 -0.215 -3.624", "H 0.118 2.164 -0.397", "H 1.284 1.001 -0.654", "H -0.006 -1.726 -0.619", "H 3.702 0.386 -1.147", "H 0.056 1.146 4.450", "H 1.580 2.456 3.099", "H 2.348 0.430 4.171", "H -1.931 -1.486 0.665", "H -3.327 0.574 2.964", "H -4.389 -0.883 1.371", "H -3.761 1.350 0.733", "H 1.473 -1.191 -0.076", "H -1.008 -1.195 -2.438", "H -0.196 0.849 -1.398", "H 2.548 -0.085 -2.094", "H -0.708 -2.696 -2.751", "H 0.526 -2.119 0.899", "H 0.766 0.025 -3.371", "H 1.975 0.451 -4.272"], "saddle 3": ["N -1.445 0.930 0.317", "Si -0.554 -0.531 1.105", "N -0.200 -2.421 1.102", "O 0.652 -0.346 -0.038", "Si 1.656 -0.739 -1.259", "N 0.199 0.061 2.522", "Si 1.822 0.646 2.634", "F -2.118 0.323 -2.236", "F -2.071 -1.002 1.647", "O -0.378 2.072 -2.979", "O -1.662 -2.076 -1.407", "O 0.422 3.061 -0.547", "H -1.806 0.702 -0.643", "H -2.237 1.261 0.873", "H -0.651 -2.913 1.879", "H 0.313 1.609 -3.476", "H 0.979 -0.616 -2.571", "H 2.136 -2.138 -1.101", "H 2.821 0.179 -1.223", "H -0.349 0.066 3.381", "H 2.060 1.839 1.779", "H 2.819 -0.382 2.233", "H 2.067 1.021 4.049", "H -0.582 -2.808 0.227", "H -2.532 -2.483 -1.283", "H -0.794 1.723 0.176", "H -1.042 1.363 -2.732", "H -1.855 -1.174 -1.793", "H 0.799 -2.646 1.133", "H 0.234 2.712 -1.455", "H 1.294 2.709 -0.312"], "intermediate 3": ["N -0.121 1.815 0.326", "Si 0.158 -0.059 0.776", "N 0.221 -2.001 1.040", "O 1.615 -0.068 -0.121", "Si 2.360 -0.686 -1.426", "N 1.004 0.283 2.294", "Si 2.699 0.417 2.488", "F -0.940 1.408 -2.354", "F -1.374 -0.071 1.520", "O -3.381 -1.006 -0.826", "O -0.761 -0.490 -0.832", "O -3.529 1.411 -2.088", "H -0.420 1.968 -0.652", "H -0.826 2.242 0.933", "H -0.092 -2.551 0.234", "H -3.623 -1.724 -1.429", "H 3.819 -0.438 -1.297", "H 1.887 -0.056 -2.686", "H 2.141 -2.155 -1.533", "H 0.437 0.378 3.133", "H 3.316 1.544 1.732", "H 3.457 -0.808 2.104", "H 2.976 0.662 3.932", "H 1.171 -2.311 1.261", "H -1.715 -0.776 -0.735", "H 0.746 2.341 0.464", "H -3.571 -0.170 -1.325", "H -0.795 0.269 -1.544", "H -0.366 -2.276 1.833", "H -3.948 1.436 -2.961", "H -2.547 1.469 -2.261"], "saddle 4": ["N -2.270 -0.679 0.778", "Si -0.735 -0.174 -0.351", "N 0.791 0.223 -1.502", "O -0.705 -1.814 -0.930", "Si -1.419 -2.581 -2.178", "N -0.753 1.483 0.306", "Si -1.566 2.839 -0.344", "F 2.829 1.723 -0.225", "F -1.812 0.295 -1.601", "O 2.252 0.592 1.771", "O 0.371 -0.713 0.992", "O 4.261 -1.176 2.576", "H -2.214 -0.234 1.697", "H -3.151 -0.368 0.358", "H 1.254 -0.619 -1.852", "H 2.551 1.166 0.866", "H -1.024 -2.007 -3.493", "H -0.992 -4.004 -2.150", "H -2.904 -2.544 -2.086", "H -0.201 1.669 1.140", "H -3.050 2.701 -0.383", "H -1.259 4.017 0.515", "H -1.151 3.188 -1.733", "H 1.516 0.806 -1.043", "H 0.645 -1.640 0.911", "H -2.353 -1.688 0.930", "H 1.252 -0.088 1.393", "H 1.979 1.223 2.455", "H 0.479 0.745 -2.326", "H 3.835 -1.793 3.189", "H 3.546 -0.550 2.319"], "intermediate 4": ["N -0.636 2.042 -0.262", "Si 0.068 0.205 -0.167", "N 0.981 -1.520 -0.107", "O -0.054 0.245 1.553", "Si 0.816 0.740 2.832", "N -1.545 -0.516 -0.311", "Si -2.555 -0.942 1.003", "F -0.788 -1.166 -3.528", "F 1.666 0.928 -0.097", "O -0.216 -3.411 -2.109", "O 0.261 0.236 -1.955", "O 2.712 3.420 0.376", "H -1.319 2.201 0.483", "H 0.076 2.773 -0.174", "H 0.841 -1.967 0.803", "H 0.421 -3.956 -2.594", "H 1.103 2.200 2.781", "H 2.116 0.021 2.934", "H 0.036 0.463 4.066", "H -1.900 -0.747 -1.235", "H -1.981 -1.958 1.930", "H -3.798 -1.539 0.434", "H -2.983 0.206 1.851", "H 0.620 -2.180 -0.815", "H -0.303 -0.511 -2.811", "H -1.121 2.204 -1.148", "H -0.448 -2.682 -2.725", "H 1.130 0.527 -2.265", "H 1.993 -1.445 -0.243", "H 2.362 2.522 0.207", "H 2.445 3.608 1.288"], "saddle 5": ["N -0.570 -0.451 -1.460", "Si 0.546 -0.444 0.131", "N 1.723 -0.435 1.724", "O -0.817 -0.009 1.087", "Si -1.813 -0.628 2.212", "N 0.947 1.372 -0.139", "Si -0.009 2.579 0.713", "F 0.863 0.116 -3.916", "F 1.920 -0.841 -0.814", "O -1.949 -3.257 -0.765", "O 0.235 -2.153 0.392", "O 1.164 2.021 -2.579", "H -0.037 -0.456 -2.344", "H -1.187 0.365 -1.501", "H 1.652 -1.320 2.234", "H -1.169 -2.908 -0.261", "H -1.060 -1.285 3.315", "H -2.758 -1.624 1.642", "H -2.609 0.485 2.790", "H 1.943 1.533 0.043", "H 0.604 3.900 0.404", "H 0.000 2.433 2.188", "H -1.395 2.597 0.196", "H 1.495 0.306 2.393", "H 1.016 1.077 -3.287", "H -1.183 -1.273 -1.470", "H -2.710 -3.066 -0.198", "H 0.950 -2.716 0.067", "H 2.711 -0.318 1.477", "H 0.490 2.680 -2.808", "H 1.007 1.721 -1.467"], "intermediate 5": ["N -1.449 -0.937 -1.000", "Si 0.035 -1.001 0.234", "N 1.644 -0.935 1.358", "O -0.964 -0.690 1.585", "Si -1.691 -1.526 2.783", "N 0.221 0.949 0.041", "Si -0.516 1.977 1.320", "F -1.169 1.497 -2.191", "F 1.076 -1.135 -1.128", "O 2.756 0.734 -2.384", "O -0.086 -2.704 0.413", "O 0.780 2.194 -3.692", "H -1.398 -1.721 -1.656", "H -1.487 -0.064 -1.570", "H 1.802 -1.857 1.775", "H 2.223 0.044 -1.949", "H -0.711 -2.313 3.577", "H -2.729 -2.452 2.261", "H -2.345 -0.543 3.683", "H 1.209 1.199 -0.091", "H -0.146 3.370 0.965", "H 0.069 1.656 2.635", "H -1.983 1.847 1.274", "H 1.583 -0.276 2.140", "H -0.012 1.956 -3.120", "H -2.345 -1.026 -0.512", "H 2.089 1.285 -2.858", "H 0.394 -3.211 -0.256", "H 2.494 -0.702 0.836", "H 0.883 3.153 -3.602", "H -0.229 1.234 -0.869"], "saddle 6": ["N 0.848 -1.002 -2.344", "Si 1.003 -0.119 -0.640", "N 0.862 0.471 1.171", "O 2.504 0.527 -0.934", "Si 4.096 0.164 -0.800", "N -1.422 -1.517 -0.110", "Si -2.791 -0.815 -0.912", "F -0.558 2.784 0.584", "F 1.382 -1.620 -0.024", "O -2.405 2.012 2.165", "O -0.119 0.971 -1.171", "O -1.462 -0.471 2.757", "H 1.612 -1.663 -2.516", "H -0.022 -1.536 -2.431", "H 0.125 -0.014 1.712", "H -3.205 1.905 1.629", "H 4.877 1.317 -1.305", "H 4.457 -0.089 0.619", "H 4.427 -1.043 -1.600", "H -1.196 -2.482 -0.354", "H -3.017 0.546 -0.378", "H -4.058 -1.583 -0.737", "H -2.512 -0.767 -2.369", "H 1.736 0.343 1.688", "H -0.361 1.707 -0.536", "H -1.429 -1.436 0.911", "H -1.702 2.345 1.522", "H 0.852 -0.324 -3.112", "H 0.602 1.474 1.202", "H -1.272 -0.516 3.705", "H -1.850 0.432 2.607"], "the products' complex": ["N -1.214 2.833 -0.205", "Si -0.612 1.129 0.524", "N -0.086 -0.527 1.356", "O 0.989 1.420 -0.056", "Si 2.323 2.099 0.586", "N 2.131 -1.922 -0.134", "Si 1.869 -2.084 -1.843", "F -0.266 1.942 1.997", "F -2.213 0.889 1.103", "O -3.485 -1.576 1.438", "O -2.141 -2.163 -0.936", "O -1.064 0.308 -0.943", "H -0.793 3.021 -1.119", "H -2.229 2.856 -0.334", "H 0.649 -1.020 0.808", "H -3.161 -0.656 1.468", "H 2.131 3.541 0.898", "H 3.420 1.988 -0.411", "H 2.764 1.411 1.830", "H 2.884 -1.293 0.153", "H 0.785 -3.074 -2.038", "H 1.459 -0.764 -2.383", "H 3.060 -2.535 -2.617", "H 0.291 -0.381 2.296", "H -2.707 -2.238 -1.718", "H -0.973 3.622 0.402", "H -3.088 -1.908 0.600", "H 2.233 -2.795 0.387", "H -0.871 -1.178 1.455", "H -0.338 0.303 -1.582", "H -1.750 -1.249 -0.983"], "saddle 7": ["N -1.601 -0.797 1.287", "Si -0.069 -0.518 0.147", "N 1.610 -0.008 -0.648", "O -0.787 0.816 -0.505", "Si -1.079 2.428 -0.396", "N -0.350 -1.889 -0.894", "Si -0.889 -1.760 -2.544", "F 0.830 -1.022 1.435", "F 0.365 1.765 1.815", "O 2.759 2.085 1.059", "O 2.315 -3.095 -0.967", "O -1.441 1.146 3.476", "H -1.613 -1.731 1.709", "H -2.475 -0.694 0.764", "H 2.265 -0.798 -0.679", "H 1.819 2.041 1.416", "H -1.925 2.788 0.764", "H 0.152 3.248 -0.455", "H -1.867 2.744 -1.620", "H -0.766 -2.691 -0.412", "H -2.294 -1.292 -2.677", "H -0.008 -0.796 -3.245", "H -0.783 -3.095 -3.182", "H 1.500 0.324 -1.611", "H 1.384 -2.777 -1.000", "H -1.640 -0.123 2.077", "H 2.541 -3.286 -1.890", "H 2.822 2.942 0.614", "H 2.080 0.754 -0.124", "H -2.142 1.812 3.418", "H -0.710 1.478 2.869"], "intermediate 6": ["N 0.902 -1.682 -0.241", "Si -0.387 -0.585 0.721", "N -1.872 0.272 1.683", "O 0.719 -0.288 2.011", "Si 1.057 -0.938 3.464", "N 0.105 0.972 -0.050", "Si 0.981 2.184 0.814", "F -0.907 -2.055 1.455", "F -1.503 -0.904 -0.565", "O 0.146 0.220 -4.383", "O 1.910 0.395 -2.213", "O -2.112 0.434 -2.844", "H 1.647 -2.017 0.375", "H 0.457 -2.512 -0.641", "H -2.404 -0.392 2.252", "H -0.705 0.254 -3.880", "H 1.609 -2.315 3.346", "H -0.143 -0.994 4.342", "H 2.078 -0.086 4.126", "H -0.566 1.351 -0.718", "H 2.403 1.821 1.035", "H 0.403 2.578 2.130", "H 0.972 3.413 -0.031", "H -2.536 0.711 1.039", "H 1.331 0.324 -3.006", "H 1.358 -1.180 -1.015", "H 1.300 0.687 -1.492", "H 0.158 -0.656 -4.798", "H -1.545 1.009 2.315", "H -1.940 -0.069 -2.019", "H -2.921 0.049 -3.214"], "saddle 8": ["N 1.530 -1.503 -0.450", "Si -0.045 -0.949 0.360", "N -1.795 -0.378 1.027", "O 0.720 -0.371 1.789", "Si 1.191 -0.979 3.225", "N 0.174 0.842 -0.386", "Si 0.973 2.068 0.654", "F -0.365 -2.479 1.031", "F -0.887 -1.386 -1.081", "O -1.721 0.050 -3.251", "O 2.024 0.072 -2.342", "O -2.678 1.540 -1.118", "H 2.322 -1.515 0.196", "H 1.441 -2.457 -0.807", "H -1.734 0.063 1.949", "H -0.952 0.486 -3.651", "H 2.123 -2.126 3.060", "H 0.031 -1.433 4.038", "H 1.894 0.096 3.969", "H -0.734 1.212 -0.711", "H 2.361 1.664 0.940", "H 0.167 2.326 1.860", "H 1.004 3.310 -0.161", "H -2.414 -1.187 1.130", "H 1.659 -0.303 -3.157", "H 1.826 -0.779 -1.427", "H 0.748 0.730 -1.259", "H -1.341 -0.530 -2.557", "H -2.278 0.287 0.405", "H -2.450 1.142 -1.990", "H -2.793 2.487 -1.281"], "intermediate 7": ["N 0.615 1.762 -1.382", "Si -0.120 -0.066 -1.106", "N -0.910 -1.656 -0.762", "O 1.497 -0.674 -1.118", "Si 2.513 -1.303 -2.223", "N 0.149 0.292 0.824", "Si 1.767 -0.103 1.502", "F -0.272 -0.140 -2.808", "F -1.642 0.739 -0.990", "O -2.077 -1.790 1.669", "O -3.156 0.774 1.319", "O -1.243 2.706 1.938", "H 0.095 2.493 -0.886", "H 0.570 2.000 -2.376", "H -1.609 -1.833 0.760", "H -1.487 -2.229 2.298", "H 3.751 -1.727 -1.519", "H 1.932 -2.491 -2.904", "H 2.887 -0.309 -3.265", "H -0.125 1.254 1.092", "H 2.015 -1.552 1.420", "H 1.692 0.280 2.936", "H 2.802 0.725 0.857", "H -1.733 -1.800 -1.349", "H -2.848 -0.101 1.644", "H 1.597 1.850 -1.108", "H -2.776 0.804 0.418", "H -0.551 -0.281 1.314", "H -0.291 -2.447 -0.946", "H -1.059 2.765 2.888", "H -1.984 2.060 1.861"], "saddle 9": ["N 0.599 1.428 0.896", "Si 1.067 -0.449 0.919", "N 1.511 -0.327 -0.788", "O 2.445 -0.189 1.831", "Si 3.697 -1.109 2.348", "N -1.430 -0.954 -0.345", "Si -2.692 -1.381 0.760", "F 1.111 -2.134 0.850", "F -0.089 -0.555 2.117", "O -2.167 1.749 -2.710", "O -0.013 0.135 -3.053", "O -1.972 2.407 -0.061", "H 0.593 1.797 1.851", "H 1.263 2.003 0.369", "H 0.463 -0.056 -2.188", "H -2.052 2.515 -3.292", "H 4.363 -1.800 1.213", "H 4.679 -0.214 3.007", "H 3.250 -2.133 3.327", "H -1.582 -0.122 -0.914", "H -2.244 -2.527 1.585", "H -3.971 -1.787 0.105", "H -2.998 -0.206 1.610", "H 2.113 0.471 -0.997", "H -0.309 -0.731 -3.372", "H -0.342 1.634 0.506", "H -1.373 1.175 -2.871", "H -1.072 -1.695 -0.946", "H 1.991 -1.162 -1.126", "H -2.744 2.031 0.386", "H -2.093 2.184 -1.018"]}, "notes_on_the_results": {"doubts": ["Another path's highest level is nearly as low, and its barrier differs by over 10 kJ/mol. Which of the two is taken is uncertain."]}, "run_times": ["search by a learned potential (OrbMol-v2) plus a model of solvation (31 atoms): 1,081 s on 32 vCPUs (AMD EPYC).", "convergence of saddles, with the descents to their ends, by B3LYP-D4 in C-PCM water, in PySCF, 11 runs (31 atoms): 487 to 1,277 s each on 16 vCPUs (AMD EPYC, Intel Xeon).", "relaxation of the lowest candidates by B3LYP-D4 in C-PCM water, in PySCF, 9 runs (31 atoms): 324 to 1,076 s each on 16 vCPUs (AMD EPYC, Intel Xeon).", "vibrations by B3LYP-D4 in C-PCM water, in PySCF, 18 runs (31 atoms): 589 to 1,606 s each on 32 vCPUs (AMD EPYC, Intel Xeon).", "def2-TZVPD single points in PySCF, in four functionals in SMD water, and in ωB97M-V also in C-PCM and a vacuum, 20 runs (31 atoms): 499 to 1,003 s each on 8 vCPUs (AMD EPYC, Intel Xeon).", "search by a learned potential (OrbMol-v2) plus a model of solvation, 3 runs (13 to 18 atoms): 86 to 200 s each on 16 vCPUs (AMD EPYC).", "relaxation of the lowest candidates by B3LYP-D4 in C-PCM water, in PySCF (18 atoms): 219 s on 8 vCPUs (AMD EPYC).", "vibrations by B3LYP-D4 in C-PCM water, in PySCF (18 atoms): 297 s on 16 vCPUs (AMD EPYC).", "relaxation of the lowest candidates by B3LYP-D4 in C-PCM water, in PySCF, 4 runs (2 to 13 atoms): 12 to 132 s each on 4 vCPUs (AMD EPYC).", "vibrations by B3LYP-D4 in C-PCM water, in PySCF, 4 runs (2 to 13 atoms): 7 to 357 s each on 4 vCPUs (AMD EPYC).", "search by a learned potential (OrbMol-v2) plus a model of solvation, 2 runs (2 to 7 atoms): 11 to 22 s each on 4 vCPUs (AMD EPYC).", "def2-TZVPD single points in PySCF, in four functionals in SMD water, and in ωB97M-V also in C-PCM and a vacuum, 5 runs (2 to 18 atoms): 11 to 250 s each on 4 vCPUs (AMD EPYC, Intel Xeon)."]}